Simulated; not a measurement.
{"material": "amorphous Si₀.₈Ti₀.₂O₂ on Ge", "family": "amorphous insulators on silicon, germanium and other cubic channels", "design": {"channel": "Ge", "host": "Si", "guest": "Ti", "share": 0.2, "nitrogen": 0}, "what": "band alignment of amorphous Si₀.₈Ti₀.₂O₂ and Ge(001), as the mean of 10 stacks", "method": "A stack is periodic, with two abrupt interfaces on Ge(001), and has no native oxide, interlayer, hydrogen or fixed charge. The insulator has just enough extra anions to take the electrons of the faces' cut bonds. The insulator was melted and quenched between the faces by the learned potential PET-MAD, with every mass set to 25 u, under restraints that keep the channel whole, its back bonds free of anions, the anions apart and the film unpolarised. Then r²SCAN relaxed it for up to about eight steps at one k-point, with the channel's inner planes held, and lined up the two sides by the potentials at their atoms. The insulator's edges are medians over 6 cells of the glass alone, which PET-MAD quenched and r²SCAN relaxed. They are from PBE0 with 1/ε∞ of exact exchange, in one snapshot of PET-MAD's zero-point and 300 K vibrations. The channel's edges are HSE06's at r²SCAN's lattice, with the valence edge raised as spin–orbit coupling raises r²SCAN's. The code is our DFT code, but for the channel's lattice and spin–orbit shift and the glass's ε∞, which are VASP's. The optical permittivity is from r²SCAN in VASP.", "check_against_measurements": {"summary": "This method failed its check, against internal photoemission from one group on 12 channels and photoemission from seven groups on silicon. Between channels, a change in the insulator's conduction edge over the channel's valence edge was 0.68 eV off (root mean square), where 0.5 was allowed and predicting no change gives 0.70. A change of insulator was 0.69 eV off for electrons, against 0.64, and 0.87 for holes, against 0.92. Without silica, both were about twice as far off as predicting no change. Against internal photoemission, the conduction edges of insulators other than silica lay 0.5 eV too low on silicon, on average, and 0.5 eV too high on germanium. Barriers for holes were 0.7 eV too high on average, and Al₂O₃'s and HfO₂'s on silicon 0.9 to 2.3 eV too high. Nine of the alloy channels weren't compared, SiGe among them. The channel's gap, which the barrier for electrons subtracts, is unchecked, as are the density, the permittivity and the bonds.", "properties": {}}, "caveats": ["The potential feels no long-range field, and it sets where the ions near the interface end up, and so the interface's dipole. Melting eight pairs again in r²SCAN moved their mean barriers by up to 0.7 eV, and the standard errors leave that out.", "A stack has a gap if r²SCAN gives it over 0.3 eV at its one k-point. The others are averaged in, and the mean is unsound if they are the majority.", "By our own rule, a cell is partly crystallised if its cations' strongest Bragg peak is over half a perfect crystal's. Glassy ones have 0.15 to 0.4 of it, and some lie between.", "The hybrid's gaps of these glasses can miss those of real films by about 2 eV either way. Silica's is 9.9 eV against a measured 8.9 (Afanas'ev and Stesmans, 2000)."], "percent_of_stacks_with_a_gap": 80.0, "channel_gap_ev": 0.618, "values": {"electron_barrier_ev": 2.735, "hole_barrier_ev": 4.405, "insulator_gap_ev": 7.758, "density_g_cm3": 2.36, "optical_permittivity": 2.444}, "standard_errors_of_sampling": {"electron_barrier_ev": 0.215, "hole_barrier_ev": 0.192, "insulator_gap_ev": 0.113, "density_g_cm3": 0.018, "optical_permittivity": 0.018}, "standard_deviation_between_stacks_ev": 0.499, "with_the_glass_edges_from": {"r2scan": {"electron_barrier_ev": 1.472, "hole_barrier_ev": 2.242}, "hse06": {"electron_barrier_ev": 1.976, "hole_barrier_ev": 3.055}, "dielectric_dependent_pbe0_at_rest": {"electron_barrier_ev": 2.994, "hole_barrier_ev": 4.552}}, "partly_crystallised_but_counted_with_the_rest": {"stacks": "0 of 10", "cells_of_the_glass": "0 of 6"}, "definitions": "The barrier for holes is the channel's valence edge less the insulator's, and that for electrons is the insulator's conduction edge less the channel's. By our own rule, the glass's valence edge passes over one filled level for every 20 anions, which in oxides usually puts it 0.2 to 0.7 eV under the highest, and with nitrogen can put it further. Its conduction edge passes over up to as many empty levels that are spread over fewer than ten atoms.", "run_times": ["r²SCAN and HSE06 on the channel's crystal in our DFT code (8 atoms): 44 s on 16 vCPUs (Intel Xeon).", "melt, quench and vibrations of the glass with PET-MAD, 6 runs (120 atoms): 1,881 to 2,859 s each on 4 vCPUs (AMD EPYC).", "r²SCAN relaxation of the glass in our DFT code, 6 runs (120 atoms): 203 to 392 s each on 16 vCPUs (AMD EPYC).", "levels of the glass in our DFT code, once with HSE06 and twice with dielectric-dependent PBE0, 6 runs (120 atoms): 291 to 526 s each on 16 vCPUs (AMD EPYC, Intel Xeon).", "melt and quench of the insulator on the channel with PET-MAD, 10 runs (239 atoms): 652 to 1,787 s each on 16 vCPUs (AMD EPYC, Intel Xeon).", "r²SCAN relaxation of the stack in our DFT code, 10 runs (239 atoms): 245 to 941 s each on 16 vCPUs (AMD EPYC, Intel Xeon)."]}